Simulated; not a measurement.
{"formula": "MgTa6C3S6", "space_group": "C2/m", "property": "band gap", "method": {"name": "HSE06, without phonons or spin–orbit coupling, but for the values that name the coupling", "program": "dft", "known_error": "In our tests HSE06 closed several narrow gaps, of up to 0.3 eV, and an optical one of 0.75 eV. A zero can also be false where the real crystal has a lower symmetry."}, "notes": ["The calculation keeps the crystal's symmetry, so it could miss a gap that needs orbitals or charges to order, or atoms to pair."], "structure": {"cell": {"a": 5.751, "b": 9.971, "c": 9.093, "beta": 102.18}, "sites": [["Mg", "2a", 0, 0, 0], ["Ta", "4i", 0.1245, 0, 0.3749], ["Ta", "8j", 0.1238, 0.3334, 0.3721], ["C", "2d", 0, 0.5, 0.5], ["C", "4h", 0, 0.1678, 0.5], ["S", "4i", 0.2721, 0, 0.8113], ["S", "8j", 0.2303, 0.1674, 0.1892]], "relaxed_in": "r²SCAN", "starting_structure": "a guess, made by putting other elements into another crystal's structure, and relaxing or resizing it with learned potentials"}, "values": {"band_gap_eV": 0.0, "band_gap_with_spin_orbit_eV": 0.0}, "ground_state": {"method": "r²SCAN", "program": "dft", "energy_above_hull_meV_per_atom": 0, "band_gap_eV": 0.0, "band_gap_with_spin_orbit_eV": 0.0, "magnetic_order": "none"}, "notes_on_the_results": {"notes": ["When HSE06 is made self-consistent with spin–orbit coupling, there is still no gap."]}, "run_times": {"this_property": ["HSE06 single point with band energies (16 atoms, 75 k-points, bands at 11 k-points): 41 s on 16 vCPUs (AMD EPYC).", "HSE06 single point (16 atoms, 75 k-points): 27 s on 16 vCPUs (AMD EPYC).", "r²SCAN+SOC single point with band energies (16 atoms, 120 k-points, with a search for the band edges over many further k-points): 50 s on 16 vCPUs (AMD EPYC).", "HSE06+SOC single point with band energies (16 atoms, 75 k-points, bands at 5 k-points): 3.3 min on 32 vCPUs (AMD EPYC).", "Together these used 2.3 vCPU-hours."]}}